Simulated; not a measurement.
{"formula": "BaNd2PdO5", "space_group": "P4/mbm", "property": "orbital make-up of the electronic states", "method": {"name": "r²SCAN, with Löwdin's projections of the states", "program": "our DFT code", "known_error": "In our tests on 61 crystals, our DFT code and VASP agreed within 0.05 eV on a centre and 1 point on a share nine times in ten, but another choice of orbitals often changes a share by 10 to 60% of itself, and typically moves a centre by 0.1 eV, or by 0.3 for an early metal's d and 0.7 for a metal's p."}, "notes": ["Our DFT code projects the states on free atoms' orbitals, made orthogonal by Löwdin's method, and our own script averages over energy, so counts and shares are approximate.", "A shell's centre is the mean energy of the middle 80% of its filled states, over all its element's atoms, and its marks are the means around their 10% and 90% points. Its count includes its share of the bonds, so a formally empty shell has one too.", "What a shell has below the lowest energy that is counted, as in the 2s bands of N, O and F, is left out, so its count can be short.", "Energies are from the valence-band top, and states are counted down to −12 eV, or −17 for Ba 5p. A shell may have gaps between its marks, so its centre is a mean and needn't be a level. Weight in a distant band can pull a mark far out, and the centre too.", "The shares of the highest filled and the lowest empty state are means over any states that are degenerate with them. Those within 0.3 eV can differ, since a flatter band nearby can outweigh that state.", "The rest of the states lies in shells that aren't named, such as most elements' outer s, or in no orbital, as between the atoms. Most metals' empty p shells aren't projected on, so their neighbours' counts and shares take in part of that weight.", "The empty d shell of Ba is projected on for the shares, and not for the counts.", "The d shells of Ba and Nd are wide enough to take in part of the neighbours' states, so their weight in the filled states can be too high.", "These states are calculated without spin–orbit coupling, which would split Ba 5p.", "The remaining notes are on the crystal's structure and ground state.", "Nd is calculated as trivalent, with its 4f electrons held in the core, so their moment and levels are left out. Its PAW file is pslibrary's, regenerated with an added f projector that was set by agreement with VASP.", "The gap in r²SCAN is usually too narrow, but the 4f levels that are left out, above all Pr's and Tb's, can really lie inside a wide gap, and make the real one narrower still."], "values": {"filled_shells": {"Ba 5p": {"electrons_per_atom": 5.9, "centre_eV": -11.61, "lower_mark_eV": -11.7, "upper_mark_eV": -11.0}, "Nd 5d": {"electrons_per_atom": 1.3, "centre_eV": -2.83, "lower_mark_eV": -4.8, "upper_mark_eV": -1.0}, "Pd 4d": {"electrons_per_atom": 8.5, "centre_eV": -2.24, "lower_mark_eV": -4.9, "upper_mark_eV": -0.2}, "O 2p": {"electrons_per_atom": 5.0, "centre_eV": -2.37, "lower_mark_eV": -4.5, "upper_mark_eV": -0.5}}, "shares_within_0.3_eV_of_the_valence_band_top_percent": {"O 2p": 52, "Pd 4d": 42, "Nd 5d": 2, "Ba 5d": 1, "the rest": 2}, "shares_within_0.3_eV_of_the_conduction_band_bottom_percent": {"Pd 4d": 45, "O 2p": 35, "Nd 5d": 10, "Ba 5d": 1, "the rest": 10}, "shares_of_the_highest_filled_state_percent": {"O 2p": 59, "Pd 4d": 37, "Ba 5d": 2, "Nd 5d": 1, "the rest": 1}, "shares_of_the_lowest_empty_state_percent": {"Pd 4d": 43, "O 2p": 31, "Nd 5d": 14, "Ba 5d": 1, "the rest": 10}}, "structure": {"cell": {"a": 6.763, "c": 5.92}, "sites": [["Ba", "2a", 0, 0, 0], ["Nd", "4h", 0.1725, 0.6725, 0.5], ["Pd", "2d", 0, 0.5, 0], ["O", "2b", 0, 0, 0.5], ["O", "8k", 0.3594, 0.8594, 0.25]], "relaxed_in": "r²SCAN", "starting_structure": "a measured one from the Crystallography Open Database"}, "ground_state": {"method": "r²SCAN", "program": "our DFT code", "energy_above_hull_meV_per_atom": 0, "magnetic_order_without_4f_moments": "none"}, "notes_on_the_results": {"notes": ["The highest energy at which Ba 5p holds most of the states is −11.32 eV, and the next band begins 6.05 eV above that."]}, "run_times": {"this_property": ["Our DFT code, r²SCAN single point with density of states, 2 runs (18 atoms, 80 k-points, 640-point k-mesh for the density of states): 17 to 23 s each on 16 vCPUs (AMD EPYC).", "Of these, the runs added for the analysis of the shells (methods run: r²SCAN) used 4.5 vCPU-minutes.", "Of these, the runs added for the analysis of the band edges (methods run: r²SCAN) used 6.1 vCPU-minutes.", "A calculation may also rest on runs that weren't added for it."]}}